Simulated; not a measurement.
{"formula": "Fe5RhPt4", "space_group": "Pmmm", "property": "altermagnetism and spin splitting", "method": {"name": "r²SCAN", "program": "dft", "known_error": "Its classing of a given order agreed with a second analysis for all 137 antiferromagnets in our tests, so it is as sure as the calculated order and structure."}, "notes": ["These values belong to the calculated collinear order, which may well not be the real one, and another order would have others.", "The values leave out spin–orbit coupling.", "The remaining notes are on the crystal's structure and ground state.", "r²SCAN puts the magnetic metals Cr, Fe and Co too low in energy beside many of their compounds, so one that has been made can seem unstable, most of all where that element is among its competing phases.", "r²SCAN can give a metal moments that are too large, or that the real one lacks, and can choose the wrong order."], "caution": "The crystal's structure or ground state is in some doubt; see the notes after the results.", "structure": {"cell": {"a": 2.779, "b": 3.562, "c": 13.913}, "sites": [["Fe", "1a", 0, 0, 0], ["Fe", "2q", 0, 0, 0.202], ["Fe", "2q", 0, 0, 0.4043], ["Rh", "1h", 0.5, 0.5, 0.5], ["Pt", "2t", 0.5, 0.5, 0.1005], ["Pt", "2t", 0.5, 0.5, 0.3017]], "relaxed_in": "r²SCAN", "starting_structure": "a calculated one from the Alexandria database"}, "values": {"is_altermagnet": false, "largest_spin_moment_within_a_sphere_μB": 3.34}, "ground_state": {"method": "r²SCAN", "program": "dft", "energy_above_hull_meV_per_atom": 24, "magnetic_order": "antiferromagnetic", "kind_of_order_is_decided_in_this_method": false}, "notes_on_the_results": {"notes": ["In the calculated order, spins are opposed in all of the Fe3–Fe3 pairs at 2.66 Å and in all of the Fe1–Fe1 pairs at 2.78 Å. An element's sites are numbered as they come in the structure. The real crystal's pattern can be another.", "It isn't an altermagnet, since a translation takes one spin's atoms to the other's, which makes the two spins' bands the same at every k-point. None of the orders that were searched is one.", "The remaining notes are on the crystal's structure and ground state.", "The magnetic order is undecided, since the lowest states are too close to rank with confidence.", "Against the structure on which the magnetic orders were first compared, the lowest one's relaxation strains the crystal by up to 2.4%."]}}